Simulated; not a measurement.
{"formula": "Pt12Ga3Sb", "space_group": "P4/mmm", "property": "Mössbauer parameters", "of": {"nucleus": "121Sb"}, "method": {"name": "r²SCAN", "program": "dft", "known_error": "In our tests its isomer shifts missed 16 measured ones by 0.5 mm/s on average, and its quadrupole couplings missed 83 measured ones of various elements, three of them Sb's, by 10% in the median."}, "notes": ["The parameters are for atoms at rest. Velocities are for the γ ray of 37.13 keV. The coupling is eQVzz, for the ground level's tabulated quadrupole moment Q of −543 mb (Stone, IAEA, INDC(NDS)-0833, 2021).", "The isomer shift is against InSb, from the density at the nucleus by a straight line that is fitted to the measured shifts of 16 sites. In our tests that line put InSb itself at +0.47 mm/s, and not at zero. How well it ranks similar crystals hasn't been tested.", "Spin–orbit coupling is left out, which can move the gradients at and beside Pt and Sb. In our tests it moved some heavy elements' by next to nothing, and Bi's in Bi₂Se₃ by over half."], "structure": {"cell": {"a": 3.942, "c": 15.794}, "sites": [["Pt", "1a", 0, 0, 0], ["Pt", "1b", 0, 0, 0.5], ["Pt", "2g", 0, 0, 0.246], ["Pt", "4i", 0, 0.5, 0.1224], ["Pt", "4i", 0, 0.5, 0.3678], ["Ga", "1c", 0.5, 0.5, 0], ["Ga", "2h", 0.5, 0.5, 0.2402], ["Sb", "1d", 0.5, 0.5, 0.5]], "relaxed_in": "r²SCAN", "starting_structure": "a calculated one from the Alexandria database"}, "values": {"sites": {"Sb": {"isomer_shift_mm_per_s": 0.32, "quadrupole_coupling_mm_per_s": -2.16, "Vzz_1e21_V_per_m2": 4.92, "asymmetry": 0, "Vzz_axis": "along c"}}}, "ground_state": {"method": "r²SCAN", "program": "dft", "energy_above_hull_meV_per_atom": 23, "magnetic_order": "none"}, "notes_on_the_results": {"notes": ["By Löwdin's projections, Sb's valence shell holds 1.68 s and 3.03 p electrons, of which the p orbital along the axis of Vzz holds 0.99 electrons, and the two across it 1.02 each on average. These counts move charge from anions to cations, so they compare only between sites with like neighbours, and to about 0.03 electron. In our tests an imbalance of under 0.2 electron followed the gradient poorly. In a few test crystals an s electron was worth about −19 mm/s of shift, and a p electron +1."]}, "run_times": {"this_property": ["r²SCAN single point with electric field gradients (16 atoms, 768 k-points): 16 s on 16 vCPUs (AMD EPYC).", "r²SCAN single point with electric field gradients (16 atoms, 392 k-points): 33 s on 4 vCPUs (AMD EPYC).", "r²SCAN single point (16 atoms, 864 k-points): 29 s on 16 vCPUs (AMD EPYC).", "Together these used 14 vCPU-minutes."]}}